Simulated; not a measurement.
{"material": "amorphous Ta₅₄Hf₂₅Zr₂₁ oxide", "nominal_atomic_percent": {"Hf": 7.65, "O": 69.42, "Ta": 16.51, "Zr": 6.42}, "how_its_cells_were_made": "The learned potential PET-MAD-S 1.6 cooled 6 melts of about 99 atoms (starting temperature 4300 to 4500 K) at 95 to 99 K/ps, with its pressure corrected to DFT's, to 45% of their starting temperature, and then to 300 K in a few ps. VASP, in r²SCAN+rVV10 without spin, then relaxed each glass's atoms and volume at 0 K. Springs kept the hot anions from pairing. So fast a quench leaves more disorder than a real glass has, and the composition may really crystallise or unmix.", "cell": "Number 5 of 6. One cell's values scatter about the glass's.", "atoms_in_the_cell": {"Hf": 8, "O": 68, "Ta": 16, "Zr": 6}, "structure": {"method": "A learned potential's quench, last relaxed in r²SCAN+rVV10 by our DFT code.", "cubic_cell_side_angstrom": 11.032, "positions_angstrom": {"Hf": [[7.87, 5.77, 1.62], [3.96, 7.96, 6.79], [8.66, 2.11, 2.0], [8.28, 8.02, 4.14], [2.91, 1.16, 9.88], [1.88, 9.82, 1.71], [6.04, 6.89, 9.35], [1.08, 0.57, 5.06]], "O": [[0.45, 7.5, 9.85], [6.84, 7.0, 2.9], [2.56, 5.7, 0.59], [5.73, 6.98, 7.33], [10.42, 7.82, 4.66], [7.82, 10.58, 8.23], [4.77, 0.11, 9.71], [9.68, 9.09, 10.52], [7.11, 5.07, 8.33], [2.73, 4.05, 3.51], [6.37, 9.65, 0.99], [8.03, 7.41, 8.98], [5.72, 1.25, 7.48], [5.01, 3.72, 1.24], [10.32, 0.22, 9.09], [7.77, 3.81, 1.87], [7.55, 0.77, 3.05], [2.15, 8.78, 10.84], [8.87, 9.3, 2.6], [2.16, 8.78, 6.13], [2.27, 2.96, 1.39], [10.32, 4.47, 5.66], [10.73, 1.98, 1.68], [1.39, 3.63, 7.23], [8.07, 6.72, 5.69], [6.39, 9.25, 4.02], [3.09, 7.84, 8.56], [9.58, 3.35, 7.85], [9.36, 2.65, 3.83], [8.83, 0.37, 0.67], [10.88, 10.12, 5.66], [9.18, 5.44, 0.02], [8.18, 7.6, 0.56], [0.45, 6.56, 6.9], [5.11, 9.67, 6.88], [0.99, 2.4, 4.35], [6.83, 2.9, 9.91], [3.15, 0.02, 0.57], [8.09, 1.11, 5.86], [10.52, 1.45, 6.32], [5.42, 0.89, 4.89], [6.49, 5.57, 10.96], [0.86, 8.01, 2.12], [8.32, 9.68, 5.51], [1.66, 6.36, 4.36], [5.6, 5.35, 5.1], [3.78, 9.01, 2.01], [3.3, 5.88, 6.77], [4.24, 5.98, 2.78], [2.88, 0.52, 5.73], [0.31, 4.88, 2.47], [1.36, 10.83, 3.27], [4.64, 5.26, 9.17], [10.68, 9.04, 7.9], [7.63, 3.81, 5.97], [1.9, 10.61, 8.98], [1.82, 5.39, 9.05], [9.93, 5.62, 8.81], [3.79, 3.09, 9.98], [4.0, 3.49, 6.06], [9.3, 6.48, 2.92], [4.14, 7.54, 4.82], [9.31, 2.68, 10.75], [5.87, 8.93, 9.44], [0.46, 10.64, 0.36], [1.09, 2.05, 10.15], [4.38, 7.42, 10.74], [3.24, 1.9, 7.95]], "Ta": [[5.97, 10.55, 8.28], [9.23, 2.84, 5.68], [11.01, 4.79, 7.39], [3.42, 4.55, 1.78], [0.42, 8.32, 6.26], [5.45, 3.96, 10.42], [7.02, 11.02, 4.62], [6.87, 5.54, 6.41], [9.46, 7.13, 10.06], [0.24, 6.7, 3.25], [4.25, 1.65, 6.32], [0.55, 9.54, 9.69], [2.46, 6.92, 10.07], [8.27, 9.56, 0.91], [0.9, 3.12, 2.66], [10.55, 1.25, 10.66]], "Zr": [[9.42, 10.83, 6.99], [4.55, 9.49, 0.02], [8.58, 4.08, 9.44], [3.14, 4.15, 8.06], [5.03, 7.91, 3.13], [3.56, 5.4, 4.85]]}}, "density": {"method": "The volume that VASP's r²SCAN+rVV10 gave after the learned potential's quench.", "known_error": "It was 4% from the measured density (root mean square) in 45 oxide glasses and dense films.", "g_per_cm3": 7.37}, "thermal_conductivity": {"method": "Calculated by the harmonic theory of Allen and Feldman, in r²SCAN+rVV10 without spin, by our plane-wave PAW DFT code. That relaxed the cell's atoms again at its volume, to 0.003 eV/Å, and found its force constants by perturbation theory, at 500 eV and Γ. They were interpolated to 4×4×4 wavevectors, with the long-ranged forces of the Born charges. A mode's diffusivity sums its couplings to the others by the heat flux, and we gave that sum's delta function a Gaussian's standard deviation of 1.1 meV, which is four spacings of the lower half of the modes. The modes have Bose–Einstein statistics, and the structure is frozen at every temperature. Anharmonicity, the long free paths of sound waves, any electrons' heat and a film's interfaces are left out.", "known_error": "It usually reads low, and it failed its check on films. For about 55 bulk oxide glasses at room temperature, it gave a median 0.8 of the measured value, and 0.65 to 1.1 for eight in ten. About a quarter of those were measured as diffusivities, which we multiplied by our own heat capacities. For 19 oxide and nitride films the median was 0.8 too, but that range was 0.5 to 1.6, and it predicted the changes between one laboratory's films no better than assuming none. In–Zn and In–Ga–Zn oxides read 0.45 to 0.75, and no oxide of Hf or Zr could be checked. Other temperatures are nearly unchecked, and the cold values can be much lower still, as Si₃N₄'s was at 100 K.", "cautions": ["Some of these results are doubtful; see the notes after them."], "at_300_k_w_per_m_k": 0.718, "along_x_y_and_z_at_300_k_w_per_m_k": [0.751, 0.712, 0.69], "by_temperature_w_per_m_k": {"100 K": 0.368, "150 K": 0.498, "200 K": 0.594, "250 K": 0.665, "300 K": 0.718, "400 K": 0.788, "500 K": 0.829, "600 K": 0.854}, "notes_on_the_results": {"cautions": ["In this cell, some interpolated modes away from Γ are imaginary, and are left out."]}}, "dielectric_response": {"method": "Perturbation theory in r²SCAN+rVV10 by our DFT code, on a shifted 2×2×2 mesh, with the ions' part from the harmonic modes at Γ. One soft mode can dominate that part in a cell.", "known_error": "These weren't themselves checked against measurements. In 356 oxide cells both constants were a median 2% above those of a method in VASP, whose static constant erred by about 25% against measured oxides. That one was 1.6 to 1.8 times too high for five of nine films with much La or Zr, and only 0.4 to 0.6 of the four highest measured constants, those of Nb₂O₅, SrTa₂O₆, LaLuO₃ and a bismuth borate.", "electronic_dielectric_constant": 4.18, "static_dielectric_constant": 23.2, "mean_born_charges_e": {"Hf": 5.41, "O": -2.44, "Ta": 5.68, "Zr": 5.27}}, "run_times": ["r²SCAN+rVV10 relaxation, perturbation theory with a field and Allen–Feldman sums in our DFT code (98 atoms): 721 s on 16 vCPUs (AMD EPYC)."]}